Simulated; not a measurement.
{"formula": "Sr2CaPbSe4", "space_group": "P2/m", "property": "effective masses", "method": {"name": "r²SCAN+rVV10 without spin–orbit coupling or phonons, as the bare bands' conductivity masses, averaged over each edge's carriers at 300 K", "program": "The DFT code and BoltzTraP2 26.3.1", "known_error": "Without spin–orbit coupling, masses in compounds of Tl, Pb, Bi, Po or At can be far off, and in our tests on two lead chalcogenides were about four times the measured ones or more."}, "notes": ["A carrier's mass is the harmonic mean over directions.", "The distance to the next band is the least at one k-point, among the states within 0.1 eV of the edge.", "Spin–orbit coupling on its heavy atoms can change the masses markedly.", "Coordinates of k are in the reciprocal axes of the conventional cell.", "The remaining notes are on the crystal's structure and ground state.", "The gap in r²SCAN+rVV10 is typically 20 to 30% too narrow, by our tests.", "With spin–orbit coupling a gap in r²SCAN+rVV10 is usually too narrow, so it needn't be nearer the real one than the gap without."], "caution": "Some of these results are doubtful; see the notes after them.", "structure": {"cell": {"a": 7.509, "b": 4.343, "c": 7.544, "beta": 109.44}, "sites": [["Sr", "1a", 0, 0, 0], ["Sr", "1f", 0, 0.5, 0.5], ["Ca", "1e", 0.5, 0.5, 0], ["Pb", "1g", 0.5, 0, 0.5], ["Se", "2m", 0.2589, 0, 0.7588], ["Se", "2n", 0.2547, 0.5, 0.2452]], "relaxed_in": "r²SCAN+rVV10", "starting_structure": "a calculated one from the Alexandria database"}, "values": {"electron_mass_mₑ": 0.45, "electron_masses_by_direction_mₑ": {"along b": 0.34, "at 2° from [101]": 0.37, "at 3° from [10−1]": 0.96}, "electron_density_of_states_mass_mₑ": 0.64, "effective_density_of_conduction_states_at_300_K_per_cm3": 1.3e+19, "conduction_bottom_at": "Γ", "distance_to_the_next_conduction_band_eV": 0.02, "hole_mass_mₑ": 0.84, "hole_masses_by_direction_mₑ": {"at 12° from [101]": 0.51, "along b": 0.79, "at 12° from [10−1]": 2.9}, "hole_density_of_states_mass_mₑ": 0.95, "effective_density_of_valence_states_at_300_K_per_cm3": 2.3e+19, "valence_top_at": "zone-boundary point k = (0, 0, 0.5)", "distance_to_the_next_valence_band_eV": 0.53}, "ground_state": {"method": "r²SCAN+rVV10", "program": "dft", "energy_above_hull_meV_per_atom": 21, "magnetic_order": "none"}, "notes_on_the_results": {"notes": ["HSE06 puts the conduction bottom at zone-boundary point k = (0.5, 0, 0), so the electrons' masses may differ from these.", "With spin–orbit coupling the conduction bottom is at the zone-boundary point k = (0.5, 0, 0), so the electrons' masses may differ from these."]}, "run_times": {"this_property": ["r²SCAN+rVV10 single point with band energies, 5 runs (8 atoms, 48 k-points): from 9 s (bands at 72 k-points) to 20 s (bands at 320 k-points) on 16 vCPUs (Intel Xeon), summing to 70 s.", "r²SCAN+rVV10 single point with band energies (8 atoms, 48 k-points, bands at 28 k-points): 16 s on 4 vCPUs (Intel Xeon).", "BoltzTraP2, band interpolation and Boltzmann transport (8 atoms, 3 bands, 600 irreducible k-points): 30 s on 4 vCPUs (AMD EPYC).", "Together these used 22 vCPU-minutes."]}}